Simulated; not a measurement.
{"subject": "Diffusion of one Mo adatom at a close-packed step of W(110)", "series": ["Adatoms at a close-packed step of W(110), in which the adatom changes", "Mo adatoms at a close-packed step of metals' bcc (110) faces, in which the substrate's metal changes"], "substrate": "The cell has W₈₀ and one adatom, in 10.95 × 11.83 Å at 90°, and is 24.8 Å high. It was cut from the bcc crystal (a = 3.162 Å in r²SCAN+rVV10), with close-packed rows along x, and its lowest 40 atoms are held. The slab is the vicinal (5 4 1) face, whose straight steps have no kinks and lie only four or five rows apart. The clean slab was relaxed in each semilocal method, also from one random shake, which found nothing lower by over 0.02 eV. No other reconstruction was tried, whatever the real face does.", "method": {"r²SCAN+rVV10": "Plane-wave PAW in the DFT code, with a cutoff of 450 eV (the middle of a smooth one), 3 × 3 k-points centred on Γ, Gaussian smearing of 0.15 eV extrapolated to zero, and a dipole correction. Spin is collinear, with a free moment. Each site and saddle is converged to 0.03 eV/Å on DFT's own forces, and each saddle's DFT curvature along its path is negative or nearly zero, unless a doubt says otherwise. Forces had an SCF tolerance of 1e-6 eV an atom, which is looser than the default. Each energy had the default, and the program's search for lower electronic states. In a magnetic slab that search keeps the order of the slab's moments.", "PBEsol": "Converged in the same way at its own lattice constant (-0.2%), with a cutoff of 420 eV. Its points began at r²SCAN+rVV10's, and it had no search of its own for other sites or paths.", "RPBE": "Converged in the same way at its own lattice constant (+1.1%), with a cutoff of 420 eV. Its points began at r²SCAN+rVV10's, and it had no search of its own for other sites or paths.", "search": "The learned potential PET-MAD-S v1.6.0, corrected to this case's 33 r²SCAN+rVV10 points, proposed the structures. From 25 unlike places it found 5 sites and traced 5 paths between sites, and 2 exchanges with one surface atom, of which DFT followed the lowest if it came within about 0.6 eV of the hops. Every energy here is DFT's, but which sites a saddle joins, and the stability of each point in other directions, rest on that corrected potential.", "left_out": "The energies have no zero-point or thermal part, and no spin–orbit coupling. The cell is neutral, and the surface has no defects but those named."}, "known_errors": ["Against 5 measured barriers along steps, r²SCAN+rVV10's median error is 35% (0.27 eV), and against 10 measured Ehrlich–Schwoebel barriers it is 0.15 eV (120% of their mean size), with 0.68 eV the worst. PBEsol's are 39% and 136%, and RPBE's 30% and 98%. Always guessing the median measured value would err by 18% and 0.05 eV (44%), so both miss our marks. It was noticed afterwards that one measured descent probably counts from a trap at the step's brink. Counted so, r²SCAN+rVV10's median error falls to 0.10 eV (85%), which still misses. Real steps have kinks, at which descent can be easier. On flat faces, mostly of metals, r²SCAN+rVV10's barriers have a median error of 26% against 87 measurements, which misses our mark of 20%.", "Against 26 measured adsorption energies of metal atoms, nearly all on metals, r²SCAN+rVV10's median error is 26% (0.53 eV; always guessing the measured median gives 15%), and it binds too strongly in 21. That misses our mark of 10%.", "A harder search from other starts, begun on another potential, was made for 7 random cases of this sort (1 slower one had not ended, and may do worse). It changed none of 27 barriers by over 0.03 eV, and 1 more had a value in only one of the searches. Rearranged structures are only met by chance, and it met one over 0.1 eV below the usual search's lowest in none of those cases.", "In 4 random cases at steps, one more layer with a finer k-mesh and more vacuum changed barriers by a mean of 0.02 eV (4% of their mean size) and at most 0.05 eV, and adsorption energies by a mean of 0.01 eV (1% or less of their mean size) and at most 0.01 eV. It changed one case's Ehrlich–Schwoebel barriers by more, from +0.09 to -0.06 eV by a hop, and from -0.07 to -0.16 by exchange. Wider terraces weren't tried. "], "meanings": "An adsorption energy is from the clean slab and the free atom, and is negative where the atom binds. The terrace's hop runs along the step, between the first and second rows behind the edge's own. A barrier for descending counts from the lowest site at the brink, or from the terrace's if the brink has none. An Ehrlich–Schwoebel barrier is the descent's saddle less that of the terrace's hop. In an exchange the adatom takes the place of an atom of the edge, and pushes it out to the step's foot. Exchange on the terrace and along the foot isn't covered, though on some (100) faces it is the terrace's easier move.", "doubts": ["Some of these results are doubtful; see the notes after them."], "energies_eV": {"barrier for hopping on the terrace": {"r²SCAN+rVV10": 0.847, "PBEsol": 0.862, "RPBE": 0.812}, "barrier for hopping along the step's foot": {"r²SCAN+rVV10": 0.8, "PBEsol": 0.775, "RPBE": 0.737}, "barrier for descending by a hop": {"r²SCAN+rVV10": 2.011, "PBEsol": 1.983, "RPBE": 1.835}, "Ehrlich–Schwoebel barrier, by a hop": {"r²SCAN+rVV10": 1.646, "PBEsol": 1.57, "RPBE": 1.459}, "barrier for descending by exchange": {"r²SCAN+rVV10": 1.398, "PBEsol": 1.255, "RPBE": 1.309}, "Ehrlich–Schwoebel barrier, by exchange": {"r²SCAN+rVV10": 1.033, "PBEsol": 0.843, "RPBE": 0.932}, "energy at the step's foot, from the terrace": {"r²SCAN+rVV10": -0.481, "PBEsol": -0.524, "RPBE": -0.342}, "adsorption energy at the step's foot": {"r²SCAN+rVV10": -5.792, "PBEsol": -6.854, "RPBE": -5.483}}, "agreement_between_methods": ["The barrier for hopping along the step's foot spans 0.063 eV among these 3 methods, or 8% of their mean size.", "The adsorption energy at the step's foot spans 1.371 eV among these 3 methods, or 23% of their mean size.", "Of descent by a hop and descent by exchange, descent by exchange is lower in r²SCAN+rVV10, PBEsol and RPBE.", "They agree on the sign of each energy that more than one of them gives."], "rates_per_second": {"about": "At 25, 100, 250 and 400 °C, for crossing one copy of that saddle from the site that its barrier counts from, by transition-state theory with no tunnelling or recrossing. Every method takes r²SCAN+rVV10's prefactors, which treat the adatom alone, on a held slab, as a quantum harmonic oscillator. The prefactors haven't been checked against measurements, and an error of 0.1 eV in a barrier changes a rate 49-fold at 25 °C and 5.6-fold at 400 °C.", "hopping on the terrace": {"prefactor": "2.0e12, 2.0e12, 2.0e12, 2.0e12 (from vibrations of 1.8, 4.6 and 7.6 THz at the site, and 4.2 and 7.6 THz across the saddle)", "r²SCAN+rVV10": "9.5e-3, 7.1e0, 1.4e4, 8.9e5", "PBEsol": "5.3e-3, 4.5e0, 9.7e3, 6.9e5", "RPBE": "3.7e-2, 2.1e1, 2.9e4, 1.6e6", "fastest_over_slowest": "7, 4.7, 3, 2.4"}, "hopping along the step's foot": {"prefactor": "3.3e12, 3.3e12, 3.3e12, 3.3e12 (from vibrations of 2.9, 3.3 and 7.0 THz at the site, and 3.0 and 6.9 THz across the saddle)", "r²SCAN+rVV10": "9.9e-2, 5.1e1, 6.4e4, 3.3e6", "PBEsol": "2.6e-1, 1.1e2, 1.1e5, 5.1e6", "RPBE": "1.1e0, 3.6e2, 2.6e5, 9.9e6", "fastest_over_slowest": "12, 7.1, 4, 3"}, "descending by a hop": {"prefactor": "2.5e12, 2.5e12, 2.5e12, 2.5e12 (from vibrations of 2.0, 4.4 and 7.4 THz at the site, and 3.9 and 6.9 THz across the saddle)", "r²SCAN+rVV10": "2.5e-22, 1.7e-15, 1.0e-7, 2.2e-3", "PBEsol": "7.5e-22, 4.1e-15, 1.9e-7, 3.5e-3", "RPBE": "2.4e-19, 4.1e-13, 5.2e-6, 4.5e-2", "fastest_over_slowest": "9.4e2, 2.4e2, 50, 21"}, "descending by exchange": {"prefactor": "2.0e12, 2.0e12, 2.0e12, 2.0e12 (assumed to be that for hopping on the terrace, so these rates may be tenfold off or more)", "r²SCAN+rVV10": "4.6e-12, 2.6e-7, 6.7e-2, 6.7e1", "PBEsol": "1.2e-9, 2.2e-5, 1.6e0, 7.8e2", "RPBE": "1.5e-10, 4.1e-6, 4.8e-1, 3.1e2", "fastest_over_slowest": "2.6e2, 85, 24, 12"}}, "sites_and_saddles_in_r²SCAN+rVV10": {"terrace site": {"nearest_neighbours_A": "1 W at 2.43, 1 W at 2.44, 1 W at 2.78, 1 W at 2.85", "distance_beyond_the_edge's_row_A": -3.79, "height_over_the_edge's_row_A": 1.93, "most_displaced_atom_of_the_slab": "W, by 0.11 Å", "adatom's_Bader_charge_e": -0.1, "adatom's_Hirshfeld_moment_muB": 0.0, "change_in_the_work_function_eV": -0.47, "atoms_around_the_adatom_A": "Mo 0.00 0.00 0.00; W 0.95 0.90 -2.05; W -0.88 -1.64 -1.57; W -1.79 0.88 -1.93; W 1.85 -1.57 -1.49; W 0.01 -0.80 -3.95"}, "saddle on the terrace": {"energy_over_the_terrace_site_eV": 0.847, "nearest_neighbours_A": "1 W at 2.38, 1 W at 2.39", "distance_beyond_the_edge's_row_A": -3.76, "height_over_the_edge's_row_A": 1.97, "most_displaced_atom_of_the_slab": "W, by 0.10 Å", "adatom's_Bader_charge_e": -0.04, "adatom's_Hirshfeld_moment_muB": 0.0, "change_in_the_work_function_eV": -0.44, "adatom's_rough_share_of_the_motion_along_the_path": 0.95, "atoms_around_the_adatom_A": "Mo 0.00 0.00 0.00; W 0.45 -1.68 -1.63; W -0.51 0.98 -2.12; W 2.20 0.88 -2.03; W -2.24 -1.54 -1.56; W 3.18 -1.61 -1.59; W -3.23 0.94 -2.06"}, "site at the brink": {"energy_over_the_terrace_site_eV": 0.481, "nearest_neighbours_A": "2 W at 2.43, 1 W at 2.68", "distance_beyond_the_edge's_row_A": -1.3, "height_over_the_edge's_row_A": 1.89, "most_displaced_atom_of_the_slab": "W, by 0.11 Å", "adatom's_Bader_charge_e": -0.09, "adatom's_Hirshfeld_moment_muB": 0.0, "change_in_the_work_function_eV": -0.4, "atoms_around_the_adatom_A": "Mo 0.00 0.00 0.00; W 1.07 0.85 -2.01; W -0.74 -1.68 -1.59; W -1.68 0.84 -1.90; W 1.98 -1.61 -1.55; W 0.10 -0.88 -3.90; W -3.48 -1.63 -1.60; W 0.09 3.35 -2.47"}, "saddle of the descent by a hop": {"energy_over_the_terrace_site_eV": 2.492, "nearest_neighbours_A": "1 W at 2.33, 1 W at 2.34", "distance_beyond_the_edge's_row_A": 0.8, "height_over_the_edge's_row_A": 1.68, "most_displaced_atom_of_the_slab": "W, by 0.10 Å", "adatom's_Bader_charge_e": 0.0, "adatom's_Hirshfeld_moment_muB": -0.01, "change_in_the_work_function_eV": -0.41, "adatom's_rough_share_of_the_motion_along_the_path": 0.95, "atoms_around_the_adatom_A": "Mo 0.00 0.00 0.00; W -1.48 0.46 -1.75; W 1.43 0.48 -1.79; W 0.37 2.95 -2.18; W 0.31 -1.36 -3.51; W -0.53 1.22 -4.07"}, "saddle of the descent by exchange": {"energy_over_the_terrace_site_eV": 1.879, "nearest_neighbours_A": "1 W at 2.34, 1 W at 2.51, 1 W at 2.60, 1 W at 2.71", "distance_beyond_the_edge's_row_A": -0.85, "height_over_the_edge's_row_A": 1.29, "most_displaced_atom_of_the_slab": "W, by 1.01 Å, with its neighbours 1 Mo at 2.34, 1 W at 2.45, 1 W at 2.73 Å", "adatom's_Bader_charge_e": -0.16, "adatom's_Hirshfeld_moment_muB": 0.0, "change_in_the_work_function_eV": -0.35, "adatom's_rough_share_of_the_motion_along_the_path": 0.25, "atoms_around_the_adatom_A": "Mo 0.00 0.00 0.00; W -0.55 -2.07 -0.93; W 1.31 1.52 -1.51; W -1.53 1.46 -1.52; W 2.23 -1.08 -1.09; W 0.25 -0.38 -3.23; W -3.25 -1.10 -1.13; W -2.46 -0.32 -3.38"}, "site at the step's foot": {"energy_over_the_terrace_site_eV": -0.481, "nearest_neighbours_A": "1 W at 2.42, 1 W at 2.66, 1 W at 2.77, 1 W at 2.85", "distance_beyond_the_edge's_row_A": 2.6, "height_over_the_edge's_row_A": -0.14, "most_displaced_atom_of_the_slab": "W, by 0.11 Å", "adatom's_Bader_charge_e": -0.07, "adatom's_Hirshfeld_moment_muB": 0.0, "cell's_moment_muB": 0.07, "change_in_the_work_function_eV": -0.15, "atoms_around_the_adatom_A": "Mo 0.00 0.00 0.00; W 0.67 0.79 -2.18; W -1.17 -1.73 -1.65; W -1.11 2.51 -0.32; W 1.55 -1.75 -1.63; W 1.62 2.53 -0.34; W -2.10 0.76 -2.05; W 3.40 0.77 -2.09; W -0.29 -0.91 -4.07"}, "saddle along the step's foot": {"energy_over_the_terrace_site_eV": 0.319, "nearest_neighbours_A": "1 W at 2.40, 1 W at 2.59, 1 W at 2.60", "distance_beyond_the_edge's_row_A": 2.5, "height_over_the_edge's_row_A": -0.09, "most_displaced_atom_of_the_slab": "W, by 0.15 Å", "adatom's_Bader_charge_e": -0.03, "adatom's_Hirshfeld_moment_muB": -0.01, "change_in_the_work_function_eV": -0.11, "adatom's_rough_share_of_the_motion_along_the_path": 0.94, "atoms_around_the_adatom_A": "Mo 0.00 0.00 0.00; W -0.38 0.70 -2.26; W 0.67 2.48 -0.34; W 0.55 -1.89 -1.70; W 2.37 0.66 -2.09; W -2.09 2.46 -0.37; W -2.16 -1.86 -1.69; W -3.10 0.65 -2.08; W 3.30 -1.87 -1.72; W 3.36 2.46 -0.35"}}, "clean_surface": {"work_function_eV": {"r²SCAN+rVV10": 4.75, "PBEsol": 4.71, "RPBE": 4.47}, "largest_Hirshfeld_moment_of_an_atom_muB": {"r²SCAN+rVV10": 0.26, "PBEsol": 0.0, "RPBE": 0.0}}, "free_atom": {"moment_muB": {"r²SCAN+rVV10": 6.0, "PBEsol": 6.0, "RPBE": 6.0}}, "notes_on_the_results": {"doubts": ["The clean slab is magnetic in r²SCAN+rVV10 (up to 0.26 μB on an atom), but not in PBEsol and RPBE. That magnetism may be an error of the functional, which its values then carry."]}, "run_times": ["r²SCAN+rVV10 relaxation of a bulk metal in the DFT code (1 atoms): 9 s on 8 vCPUs (AMD EPYC).", "r²SCAN+rVV10 relaxation of a clean slab (80 atoms): 2,432 s on 16 vCPUs (AMD EPYC).", "search for sites and paths on the learned potential PET-MAD-S v1.6.0 (81 atoms): 404 s on 8 vCPUs (AMD EPYC).", "r²SCAN+rVV10 single points that steer the search in the DFT code, 7 runs (81 atoms): 422 to 1,915 s each on 16 vCPUs (AMD EPYC, Intel Xeon).", "search for sites and paths on the learned potential PET-MAD-S v1.6.0, corrected to the DFT points so far, 3 runs (81 atoms): 133 to 568 s each on 8 vCPUs (AMD EPYC, Intel Xeon).", "r²SCAN+rVV10 points that settle a minimum, and its search for lower states, in the DFT code, 3 runs (81 atoms): 1,694 to 3,866 s each on 16 vCPUs (AMD EPYC, Intel Xeon).", "r²SCAN+rVV10 points that settle a saddle, and its search for lower states, in the DFT code, 4 runs (81 atoms): 2,165 to 3,079 s each on 16 vCPUs (AMD EPYC, Intel Xeon).", "r²SCAN+rVV10 single point of a clean slab, with the search for lower states, in the DFT code (80 atoms): 2,978 s on 16 vCPUs (AMD EPYC).", "r²SCAN+rVV10 states of a free atom in the DFT code (1 atoms): 25 s on 8 vCPUs (AMD EPYC).", "r²SCAN+rVV10 single points for the adatom's vibrations in the DFT code, 6 runs (81 atoms): 749 to 2,112 s each on 16 vCPUs (AMD EPYC, Intel Xeon).", "PBEsol relaxation of a bulk metal in the DFT code (1 atoms): 8 s on 8 vCPUs (AMD EPYC).", "PBEsol relaxation of a clean slab, 2 runs (80 atoms): 50 to 360 s each on 16 vCPUs (AMD EPYC).", "PBEsol single point of a clean slab, with the search for lower states, in the DFT code (80 atoms): 309 s on 16 vCPUs (AMD EPYC).", "PBEsol states of a free atom in the DFT code (1 atoms): 10 s on 8 vCPUs (AMD EPYC).", "PBEsol points that settle a minimum, and its search for lower states, in the DFT code, 3 runs (81 atoms): 414 to 565 s each on 16 vCPUs (AMD EPYC).", "PBEsol points that settle a saddle, and its search for lower states, in the DFT code, 4 runs (81 atoms): 504 to 2,030 s each on 16 vCPUs (AMD EPYC, Intel Xeon).", "RPBE relaxation of a bulk metal in the DFT code (1 atoms): 7 s on 8 vCPUs (AMD EPYC).", "RPBE relaxation of a clean slab, 2 runs (80 atoms): 54 to 325 s each on 16 vCPUs (AMD EPYC).", "RPBE single point of a clean slab, with the search for lower states, in the DFT code (80 atoms): 349 s on 16 vCPUs (AMD EPYC).", "RPBE states of a free atom in the DFT code (1 atoms): 9 s on 8 vCPUs (AMD EPYC).", "RPBE points that settle a minimum, and its search for lower states, in the DFT code, 3 runs (81 atoms): 503 to 1,100 s each on 16 vCPUs (AMD EPYC, Intel Xeon).", "RPBE points that settle a saddle, and its search for lower states, in the DFT code, 4 runs (81 atoms): 604 to 1,832 s each on 16 vCPUs (AMD EPYC, Intel Xeon)."]}